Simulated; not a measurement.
{"series": "Core levels of the products of the adsorption of compounds of Ga on bare C54-TiSi₂(001)", "what_changes": "the ligands", "about": "These values are gathered from the members' own records, and the series may have further members that aren't given here. A pair of members is compared in the methods that have both. The methods disagree on it if two put it in opposite orders, each by more than any stated margin, and it's otherwise too close to tell if one is within that margin. Signs are counted likewise. A percentage is null where the mean size is within the margin. Agreement between methods doesn't show that they're right.", "quantities": [{"quantity": "Ga 2p3/2 binding energy from the Fermi level, in eV", "methods_and_checks": ["Plane-wave PAW DFT in VASP 6.6.1, as the difference of total energies with and without a core hole, corrected on a surface for the hole's periodic images. Each functional takes the same structure, which r²SCAN+rVV10 in our DFT code relaxed, mostly from a learned potential's proposal. Each element's binding energies are tied to one measured line, so the functionals' agreement on their size shows little, and it's their changes between members that test them. The runs have a frozen core, and on our test molecules r²SCAN's 2p shifts of Al, Si, P and S were on average 6 to 7% larger than all-electron PySCF's, by up to 0.6 eV, and some metals' were off by as large a share or more. A small shift whose initial- and final-state parts nearly cancel can be off by a larger one. A member with unlike atoms of an element gives the sort that its note names. Unless the quantity names an element, that atom can be of another element from one member to the next, as the one that binds comes first. Outside metals each face has its own zero, its vacuum level, so a change of binding energy between faces includes that of their potentials, and spectra wouldn't show it as it stands. Members can differ in their site and coverage, and their own records have the known errors."], "members": [{"member": "GaCl3", "note": "2p3/2 of Ga, bonded to Si of the surface; its sort is unchecked against measurements", "r²SCAN": 1117.16, "RPBE": 1117.12, "PBEsol": 1117.15}, {"member": "GaMe3", "note": "2p3/2 of Ga in C2H6Ga, bonded to 2 C, and to 2 Si and 2 Ti of the surface; its sort is unchecked against measurements", "r²SCAN": 1116.7, "RPBE": 1116.65, "PBEsol": 1116.64}, {"member": "GaEt3", "note": "2p3/2 of Ga in C4H10Ga, bonded to 2 C, and to 2 Si and 2 Ti of the surface; its sort is unchecked against measurements", "r²SCAN": 1116.58, "RPBE": 1116.54, "PBEsol": 1116.53}], "agreement": {"margin": 0.1, "all methods": {"on_each_member's_sign": {"agree": 3, "disagree": 0}, "on_each_pair's_order": {"agree": 3, "disagree": 0}}, "RPBE against r²SCAN": {"on_each_member's_sign": {"agree": 3, "disagree": 0}, "on_each_pair's_order": {"agree": 3, "disagree": 0}, "mean_difference": -0.0433, "mean_absolute_difference_as_percent_of_the_mean_size": 0.0, "mean_absolute_difference_in_changes_between_members_as_percent_of_their_mean_size": 1.7}, "PBEsol against r²SCAN": {"on_each_member's_sign": {"agree": 3, "disagree": 0}, "on_each_pair's_order": {"agree": 3, "disagree": 0}, "mean_difference": -0.04, "mean_absolute_difference_as_percent_of_the_mean_size": 0.0, "mean_absolute_difference_in_changes_between_members_as_percent_of_their_mean_size": 8.6}}}, {"quantity": "shift from the substrate's own line, of a surface atom that the species has changed, in eV", "methods_and_checks": ["Plane-wave PAW DFT in VASP 6.6.1, as the difference of total energies with and without a core hole, corrected on a surface for the hole's periodic images. Each functional takes the same structure, which r²SCAN+rVV10 in our DFT code relaxed, mostly from a learned potential's proposal. Each element's binding energies are tied to one measured line, so the functionals' agreement on their size shows little, and it's their changes between members that test them. The runs have a frozen core, and on our test molecules r²SCAN's 2p shifts of Al, Si, P and S were on average 6 to 7% larger than all-electron PySCF's, by up to 0.6 eV, and some metals' were off by as large a share or more. A small shift whose initial- and final-state parts nearly cancel can be off by a larger one. A member with unlike atoms of an element gives the sort that its note names. Unless the quantity names an element, that atom can be of another element from one member to the next, as the one that binds comes first. Outside metals each face has its own zero, its vacuum level, so a change of binding energy between faces includes that of their potentials, and spectra wouldn't show it as it stands. Members can differ in their site and coverage, and their own records have the known errors."], "members": [{"member": "GaCl3", "note": "2p3/2 of surface Ti bonded to 8 Si, and to Cl of the species; its sort is unchecked against measurements", "r²SCAN": 0.86, "RPBE": 0.79, "PBEsol": 0.79}, {"member": "GaMe3", "note": "2p3/2 of surface Ti bonded to 8 Si, and to C of the species; its sort is unchecked against measurements", "r²SCAN": 0.33, "RPBE": 0.3, "PBEsol": 0.3}, {"member": "GaEt3", "note": "2p3/2 of surface Ti bonded to 8 Si, and to C of the species; its sort is unchecked against measurements", "r²SCAN": 0.39, "RPBE": 0.36, "PBEsol": 0.37}], "agreement": {"margin": 0.1, "all methods": {"on_each_member's_sign": {"agree": 3, "disagree": 0}, "on_each_pair's_order": {"agree": 2, "disagree": 0, "too_close_to_tell": 1}}, "RPBE against r²SCAN": {"on_each_member's_sign": {"agree": 3, "disagree": 0}, "on_each_pair's_order": {"agree": 2, "disagree": 0, "too_close_to_tell": 1}, "mean_difference": -0.0433, "mean_absolute_difference_as_percent_of_the_mean_size": 8.2, "mean_absolute_difference_in_changes_between_members_as_percent_of_their_mean_size": 7.5}, "PBEsol against r²SCAN": {"on_each_member's_sign": {"agree": 3, "disagree": 0}, "on_each_pair's_order": {"agree": 2, "disagree": 0, "too_close_to_tell": 1}, "mean_difference": -0.04, "mean_absolute_difference_as_percent_of_the_mean_size": 7.6, "mean_absolute_difference_in_changes_between_members_as_percent_of_their_mean_size": 9.4}}}, {"quantity": "shift of the named atom's line from the free molecule's, in eV", "methods_and_checks": ["Plane-wave PAW DFT in VASP 6.6.1, as the difference of total energies with and without a core hole, corrected on a surface for the hole's periodic images. Each functional takes the same structure, which r²SCAN+rVV10 in our DFT code relaxed, mostly from a learned potential's proposal. Each element's binding energies are tied to one measured line, so the functionals' agreement on their size shows little, and it's their changes between members that test them. The runs have a frozen core, and on our test molecules r²SCAN's 2p shifts of Al, Si, P and S were on average 6 to 7% larger than all-electron PySCF's, by up to 0.6 eV, and some metals' were off by as large a share or more. A small shift whose initial- and final-state parts nearly cancel can be off by a larger one. A member with unlike atoms of an element gives the sort that its note names. Unless the quantity names an element, that atom can be of another element from one member to the next, as the one that binds comes first. Outside metals each face has its own zero, its vacuum level, so a change of binding energy between faces includes that of their potentials, and spectra wouldn't show it as it stands. Members can differ in their site and coverage, and their own records have the known errors."], "members": [{"member": "GaMe3", "note": "2p3/2 of Ga in C2H6Ga, bonded to 2 C, and to 2 Si and 2 Ti of the surface; counted from free GaMe3's Ga bonded to 3 C; its sort is unchecked against measurements", "r²SCAN": -2.7, "RPBE": -2.7, "PBEsol": -2.59}, {"member": "GaEt3", "note": "2p3/2 of Ga in C4H10Ga, bonded to 2 C, and to 2 Si and 2 Ti of the surface; counted from free GaEt3's Ga bonded to 3 C; its sort is unchecked against measurements", "r²SCAN": -2.42, "RPBE": -2.41, "PBEsol": -2.29}], "agreement": {"margin": 0.1, "all methods": {"on_each_member's_sign": {"agree": 2, "disagree": 0}, "on_each_pair's_order": {"agree": 1, "disagree": 0}}, "RPBE against r²SCAN": {"on_each_member's_sign": {"agree": 2, "disagree": 0}, "on_each_pair's_order": {"agree": 1, "disagree": 0}, "mean_difference": 0.005, "mean_absolute_difference_as_percent_of_the_mean_size": 0.2, "mean_absolute_difference_in_changes_between_members_as_percent_of_their_mean_size": 3.6}, "PBEsol against r²SCAN": {"on_each_member's_sign": {"agree": 2, "disagree": 0}, "on_each_pair's_order": {"agree": 1, "disagree": 0}, "mean_difference": 0.12, "mean_absolute_difference_as_percent_of_the_mean_size": 4.7, "mean_absolute_difference_in_changes_between_members_as_percent_of_their_mean_size": 7.1}}}, {"quantity": "C 1s binding energy from the Fermi level, in eV", "methods_and_checks": ["Plane-wave PAW DFT in VASP 6.6.1, as the difference of total energies with and without a core hole, corrected on a surface for the hole's periodic images. Each functional takes the same structure, which r²SCAN+rVV10 in our DFT code relaxed, mostly from a learned potential's proposal. Each element's binding energies are tied to one measured line, so the functionals' agreement on their size shows little, and it's their changes between members that test them. The runs have a frozen core, and on our test molecules r²SCAN's 2p shifts of Al, Si, P and S were on average 6 to 7% larger than all-electron PySCF's, by up to 0.6 eV, and some metals' were off by as large a share or more. A small shift whose initial- and final-state parts nearly cancel can be off by a larger one. A member with unlike atoms of an element gives the sort that its note names. Unless the quantity names an element, that atom can be of another element from one member to the next, as the one that binds comes first. Outside metals each face has its own zero, its vacuum level, so a change of binding energy between faces includes that of their potentials, and spectra wouldn't show it as it stands. Members can differ in their site and coverage, and their own records have the known errors."], "members": [{"member": "GaMe3", "note": "1s of C in CH3, bonded to 3 H, and to Si and Ti of the surface; its sort is unchecked against measurements", "r²SCAN": 284.42, "RPBE": 284.4, "PBEsol": 284.44}, {"member": "GaEt3", "note": "1s of C in C2H5, bonded to 2 H and C, and to Si of the surface; its sort is unchecked against measurements", "r²SCAN": 284.25, "RPBE": 284.26, "PBEsol": 284.32}], "agreement": {"margin": 0.1, "all methods": {"on_each_member's_sign": {"agree": 2, "disagree": 0}, "on_each_pair's_order": {"agree": 1, "disagree": 0}}, "RPBE against r²SCAN": {"on_each_member's_sign": {"agree": 2, "disagree": 0}, "on_each_pair's_order": {"agree": 1, "disagree": 0}, "mean_difference": -0.005, "mean_absolute_difference_as_percent_of_the_mean_size": 0.0, "mean_absolute_difference_in_changes_between_members_as_percent_of_their_mean_size": 17.6}, "PBEsol against r²SCAN": {"on_each_member's_sign": {"agree": 2, "disagree": 0}, "on_each_pair's_order": {"agree": 1, "disagree": 0}, "mean_difference": 0.045, "mean_absolute_difference_as_percent_of_the_mean_size": 0.0, "mean_absolute_difference_in_changes_between_members_as_percent_of_their_mean_size": 29.4}}}]}